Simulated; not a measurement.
{"series": "Binding of SO₄²⁻, to give Ni(II) with n × sulfate, at a net charge of +2 − 2n", "what_changes": "the number of ligands, n", "about": "These values are gathered from the members' own records, and the series may have further members that aren't given here. A pair of members is compared in the methods that have both. The methods disagree on it if two put it in opposite orders, each by more than any stated margin, and it's otherwise too close to tell if one is within that margin. Signs are counted likewise. A percentage is null where the mean size is within the margin. Agreement between methods doesn't show that they're right.", "quantities": [{"quantity": "log₁₀ K of binding, with 12 outer waters", "methods_and_checks": ["Single points in def2-TZVPD and SMD water, with any CCSD(T) in a local approximation (DLPNO) and near its basis limit, on B3LYP-D4's structures and vibrations of the lowest forms that a learned potential proposed, at 25 °C. Any CCSD(T) has ωB97M-V's outer waters. All methods share their arrangements, which scatter by about 6 kJ/mol a solute, so small differences between members may be chance. Against 553 binding constants that were measured, or follow from measured constants, ωB97M-V's values with 12 outer waters were 2.5 powers of ten off on average (50% of their mean size), with a mean error of +1.8. The other methods' average misses were: PBE0-D3(BJ) 3.3, r²SCAN-D4 2.9, CCSD(T) 2.5 (on 131). Between like-charged cases that differ only in the ion or the ligand, the 2741 changes were off by 67% of their measured mean size, and 92% of the 1754 of a power of ten or more had the right sign. Within one oxidation state, the 2708 changes were off by 67% of their measured mean size, and 92% of the 1736 of a power of ten or more had the right sign. The check of ωB97M-V, whose marks were 2 powers of ten, 50% and 85%, was missed."], "members": [{"member": "n = 1", "note": "[Ni(H₂O)₆]²⁺ + SO₄²⁻ ⇌ [Ni(SO₄)(H₂O)₅] + H₂O.", "ωB97M-V": 4.5, "PBE0-D3(BJ)": 5.2, "r²SCAN-D4": 5.0}, {"member": "n = 2", "note": "[Ni(SO₄)(H₂O)₅] + SO₄²⁻ ⇌ [Ni(SO₄)₂(H₂O)₄]²⁻ + H₂O. Its record lists a doubt.", "ωB97M-V": 0.5, "PBE0-D3(BJ)": 3.4, "r²SCAN-D4": 1.7}], "agreement": {"margin": 0.5, "all methods": {"on_each_member's_sign": {"agree": 1, "disagree": 0, "too_close_to_tell": 1}, "on_each_pair's_order": {"agree": 1, "disagree": 0}}, "PBE0-D3(BJ) against ωB97M-V": {"on_each_member's_sign": {"agree": 1, "disagree": 0, "too_close_to_tell": 1}, "on_each_pair's_order": {"agree": 1, "disagree": 0}, "mean_difference": 1.8, "mean_absolute_difference_as_percent_of_the_mean_size": 72.0, "mean_absolute_difference_in_changes_between_members_as_percent_of_their_mean_size": 55.0}, "r²SCAN-D4 against ωB97M-V": {"on_each_member's_sign": {"agree": 1, "disagree": 0, "too_close_to_tell": 1}, "on_each_pair's_order": {"agree": 1, "disagree": 0}, "mean_difference": 0.85, "mean_absolute_difference_as_percent_of_the_mean_size": 34.0, "mean_absolute_difference_in_changes_between_members_as_percent_of_their_mean_size": 17.5}}}, {"quantity": "log₁₀ K of binding, with no outer waters", "methods_and_checks": ["Single points in def2-TZVPD and SMD water, with any CCSD(T) in a local approximation (DLPNO) and near its basis limit, on B3LYP-D4's structures and vibrations of the lowest forms that a learned potential proposed, at 25 °C. Each species' form was chosen by ωB97M-V, allowing for outer waters, and so needn't be its lowest without them, or in another method. Against 553 binding constants that were measured, or follow from measured constants, ωB97M-V's values with no outer waters were 9.3 powers of ten off on average (185% of their mean size), with a mean error of +9.3. The other methods' average misses were: PBE0-D3(BJ) 10.0, r²SCAN-D4 10.1, LC-ωPBE-D3(BJ) 10.4, CCSD(T) 9.1 (on 188). Between like-charged cases that differ only in the ion or the ligand, the 2741 changes were off by 121% of their measured mean size, and 93% of the 1754 of a power of ten or more had the right sign. Within one oxidation state, the 2708 changes were off by 120% of their measured mean size, and 93% of the 1736 of a power of ten or more had the right sign. The check of ωB97M-V, whose marks were 2 powers of ten, 50% and 85%, was missed."], "members": [{"member": "n = 1", "note": "[Ni(H₂O)₆]²⁺ + SO₄²⁻ ⇌ [Ni(SO₄)(H₂O)₅] + H₂O.", "ωB97M-V": 10.8, "PBE0-D3(BJ)": 11.7, "r²SCAN-D4": 12.4, "LC-ωPBE-D3(BJ)": 11.0}, {"member": "n = 2", "note": "[Ni(SO₄)(H₂O)₅] + SO₄²⁻ ⇌ [Ni(SO₄)₂(H₂O)₄]²⁻ + H₂O. Its record lists a doubt.", "ωB97M-V": 7.1, "PBE0-D3(BJ)": 7.9, "r²SCAN-D4": 8.6, "LC-ωPBE-D3(BJ)": 7.2}], "agreement": {"margin": 0.5, "all methods": {"on_each_member's_sign": {"agree": 2, "disagree": 0}, "on_each_pair's_order": {"agree": 1, "disagree": 0}}, "PBE0-D3(BJ) against ωB97M-V": {"on_each_member's_sign": {"agree": 2, "disagree": 0}, "on_each_pair's_order": {"agree": 1, "disagree": 0}, "mean_difference": 0.85, "mean_absolute_difference_as_percent_of_the_mean_size": 9.5, "mean_absolute_difference_in_changes_between_members_as_percent_of_their_mean_size": 2.7}, "r²SCAN-D4 against ωB97M-V": {"on_each_member's_sign": {"agree": 2, "disagree": 0}, "on_each_pair's_order": {"agree": 1, "disagree": 0}, "mean_difference": 1.55, "mean_absolute_difference_as_percent_of_the_mean_size": 17.3, "mean_absolute_difference_in_changes_between_members_as_percent_of_their_mean_size": 2.7}, "LC-ωPBE-D3(BJ) against ωB97M-V": {"on_each_member's_sign": {"agree": 2, "disagree": 0}, "on_each_pair's_order": {"agree": 1, "disagree": 0}, "mean_difference": 0.15, "mean_absolute_difference_as_percent_of_the_mean_size": 1.7, "mean_absolute_difference_in_changes_between_members_as_percent_of_their_mean_size": 2.7}}}, {"quantity": "the product's shortest bond from the centre to that ligand, in Å", "methods_and_checks": ["B3LYP-D4 in C-PCM water, with no outer waters. Each species' form was chosen by ωB97M-V, allowing for outer waters, and so needn't be its lowest without them, or in another method."], "members": [{"member": "n = 1", "note": "In [Ni(SO₄)(H₂O)₅].", "B3LYP-D4": 2.056}, {"member": "n = 2", "note": "In [Ni(SO₄)₂(H₂O)₄]²⁻.", "B3LYP-D4": 2.078}]}]}